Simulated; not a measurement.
{"formula": "CoZrF6", "space_group": "R-3", "property": "lattice thermal conductivity", "of": {"temperature_K": 600}, "method": {"name": "the phonons' Boltzmann equation with three-phonon, four-phonon and isotope scattering but none by spins, and wave-like tunnelling between branches, on forces from r²SCAN+U", "program": "The DFT code, phono3py 4.13 and FourPhonon 1.3, with our own scripts for the force constants", "known_error": "In our tests near 300 K, some in PBEsol, crystals that were too anharmonic for this method or had imaginary modes came out at 0.3 to 4 times the measured value."}, "notes": ["Those differ slightly, which adds to the error of any difference between the runs, and can by itself fail a check.", "Wavevectors q are in the reciprocal axes of the conventional cell.", "The remaining notes are on the crystal's structure and ground state.", "In our tests on five chlorides and bromides, the gap in r²SCAN with a U was up to 1.5 eV too narrow. We have tested no fluoride, whose gap may be several eV too narrow.", "r²SCAN+U can choose the wrong magnetic order, or give one to a crystal that really has none."], "caution": "Some of these results are doubtful; see the notes after them.", "structure": {"cell": {"a": 5.481, "c": 13.91}, "sites": [["Co", "3a", 0, 0, 0], ["Zr", "3b", 0, 0, 0.5], ["F", "18f", -0.0029, 0.4075, 0.7498]], "relaxed_in": "r²SCAN+U (U = 2.3 eV on Co)", "starting_structure": "a measured one from the Crystallography Open Database"}, "values": {"conductivity_W_per_m_K": null}, "ground_state": {"method": "r²SCAN+U", "program": "dft", "energy_above_hull_meV_per_atom": 21, "magnetic_order": "antiferromagnetic"}, "notes_on_the_results": {"notes": ["The conductivity isn't settled, since at 600 K the calculated widths of its phonons are on average 10.9% of their frequencies, and we trust this perturbation theory only up to 8%. The fitted force constants give no imaginary phonon.", "The solution itself came to 1.55 W/(m K), as a mean over directions. That and the figures below may be far off, and count as no values. In our tests, crystals that were too anharmonic mostly came out at 0.4 to 0.9 times their measured conductivities, but CuI at 4 times. The force constants were fitted to the forces in 84 randomly displaced supercells, with Born charges found by perturbation theory with PBEsol+U, on the crystal as relaxed in that, with a U of 3.32 eV on Co.", "By direction, the solution came to 1.45 W/(m K) in the plane of a and b, and 1.76 along c.", "The forces are those of the antiferromagnetic state that was calculated, at 0 K. Its spins or orbitals then have less symmetry than the crystal, so the fit averages the force constants over their domains, and misses the harmonic forces by 0.3%. Heat that the spins carry is left out, and so is their scattering of phonons. That scattering would lower the lattice's part, above all where the spins are disordered. In our test at 300 K, MnF₂, MnO and MnTe, and NiO and Fe₂O₃ with a U, came out at 0.7 to 1.4 times their measured conductivities, but Cr₂O₃ at 3.4 times.", "The heat capacity is 2.62 MJ/(m³ K). In displacements as large as classical thermal motion's, the cubic forces are 30% of the harmonic ones. The strongest bonds set that figure, which says little of a loosely held atom. Over all the modes, most of which carry little heat, the phonons' widths are on average 10.9% of their frequencies. Four-phonon collisions make 33% of the scattering of those that carry the heat.", "Half of the heat is carried by phonons below 64 cm⁻¹, and nine tenths below 225, in a spectrum that reaches 647 and whose widest gap runs from 342 to 465. Half is carried by free paths of over 2.4 nm, in modes that hold 3.6% of the heat capacity. Half is carried by phonons that are faster than 2.4 km/s, and half by those that live longer than 0.98 ps. These medians follow whichever modes still carry the heat, so more scattering can raise them.", "By frequency, in steps of 50 cm⁻¹ from zero, the shares of the heat are 34, 37, 9, 6, 5 and 4%, with 4% above 300. By branch, counted from the lowest at each wavevector, the first 6 carry 30, 26, 15, 2, 2 and 2%, and the other 18 together 23%.", "These are the 8 modes with the largest shares of the heat on this mesh of 1,089 wavevectors, each with its number of equivalent wavevectors, its frequency, speed and lifetime, and their joint share: branch 2 at q = (1/11, 0, 0), ×6, 17 cm⁻¹, 3.1 km/s, 8.9 ps, 2.8%; branch 2 at q = (0, 1/11, 1/3), ×6, 24 cm⁻¹, 2.9 km/s, 8.1 ps, 2.3%; branch 1 at q = (1/11, 0, 0), ×6, 13 cm⁻¹, 2.7 km/s, 8.3 ps, 1.9%; branch 3 at q = (1/11, 0, 0), ×6, 23 cm⁻¹, 4.0 km/s, 3.5 ps, 1.8%; branch 1 at q = (0, 1/11, 1/3), ×6, 20 cm⁻¹, 2.3 km/s, 7.5 ps, 1.4%; branch 3 at q = (0, 0, 1/3), ×2, 30 cm⁻¹, 3.7 km/s, 5.9 ps, 1.2%; branch 1 at q = (1/11, 0, 1/3), ×6, 19 cm⁻¹, 1.9 km/s, 8.9 ps, 1.1%; branch 2 at q = (2/11, −1/11, 1/3), ×6, 33 cm⁻¹, 3.5 km/s, 3.4 ps, 1.1%. The modes nearest Γ also stand for the longer waves that the mesh misses, so their shares, and those of the lowest frequencies, depend on the mesh. The four-phonon rates are sampled at random, so the lifetime and share of a mode that is scattered mostly that way can be far off.", "It would be 35% higher without four-phonon scattering, the same with one isotope of each element, and 1% lower by relaxation times, which treat every collision as resisting the flow. Tunnelling between modes gives 39% of it, or 0.61 W/(m K), which is left out of the shares of the heat above. Our own correction for the longest sound waves, which phono3py's mesh samples poorly, gives 4% of the conductivity. In grains of 100 nm, whose walls scatter every phonon, it is 1.50 W/(m K), or 97% as much. Of the heat in those grains, tunnelling aside, half is carried below 66 cm⁻¹ and nine tenths below 230, and the lowest three branches carry 69%. With the bulk crystal's tunnelling, the conductivity within such a grain is 1.42 W/(m K) along a, 1.42 along b and 1.68 along c. Tunnelling isn't calculated again for the mean values without four-phonon scattering, with one isotope of each element and in grains, but is held at 0.61 W/(m K).", "By the fitted force constants, the lowest optical mode at Γ is 81 cm⁻¹, with 100% of its kinetic energy on F; and the lowest mode of the waves that double the cell, at q = (0, 1/2, 1), is 50 cm⁻¹, with 37% of its kinetic energy on F, 37% on Zr and 26% on Co.", "At 600 K its phonons are strongly damped. Heat then also shifts their frequencies, which is left out, and can change the value by a third or more.", "A separate calculation of its harmonic spectrum, by frozen waves, found no imaginary mode at its own wavevectors."]}, "run_times": {"this_property": ["Drawing of randomly displaced supercells: 2 s on 4 vCPUs (Intel Xeon).", "r²SCAN+U single point, 87 runs (spin-polarised): from 22 s (48 atoms, 6 k-points) to 7.8 min (80 atoms, 6 k-points) on 16 vCPUs (AMD EPYC), summing to 1.9 h.", "r²SCAN+U single point (48 atoms, 9 k-points, spin-polarised): 6.3 min on 16 vCPUs (AMD EPYC).", "PBEsol+U single point, 4 runs (16 atoms, spin-polarised): from 8 s (24 k-points, light settings) to 36 s (48 k-points) on 4 vCPUs (AMD EPYC), summing to 72 s.", "PBEsol+U search for the lowest filling of the orbitals, 2 runs (16 atoms, 12 k-points, spin-polarised, light settings): 4 s to 1.8 min each on 4 vCPUs (AMD EPYC).", "PBEsol+U relaxation, 3 runs (16 atoms, spin-polarised): from 8 s (32 k-points, 2 steps) to 34 s (48 k-points, 14 steps) on 16 vCPUs (AMD EPYC), summing to 68 s.", "PBEsol+U single point with band energies, 2 runs (16 atoms, 168 k-points, spin-polarised): 22 s (bands at 73 k-points) and 26 s (bands at 145 k-points) on 16 vCPUs (AMD EPYC).", "PBEsol+U DFPT permittivity and Born charges with their ground state (16 atoms, 32 k-points, spin-polarised): 98 s on 16 vCPUs (AMD EPYC).", "phono3py and FourPhonon, phonon Boltzmann transport with three-phonon scattering and randomly sampled four-phonon processes, after a fit of force constants to given forces (8 atoms, 1,089 three-phonon q-points): 3.5 min on 16 vCPUs (AMD EPYC).", "Together these used 34 vCPU-hours."]}}